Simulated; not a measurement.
{"formula": "Ag2FeSbO6", "space_group": "P2_1/c", "property": "magnetic ground state among collinear orders", "method": {"name": "r²SCAN+U (U = 2.5 eV on Fe)", "program": "dft", "known_error": "On oxides and halides with a U in our tests, it told rightly whether a magnet has a net moment or is an antiferromagnet in 158 of 184, missed measured ordered moments by 0.3 μB on average, and gave an order to 10 of 11 that really have none. Its competing phases and elements may have used any of our builds. Put on one zero, their energies agreed within 0.13 meV per atom in nine of ten, but about one magnetic run in fifty ended in another state."}, "notes": ["The moments are spins alone, and a site's is that within a sphere whose radius is about 0.4 of its atom's shortest bond.", "A label such as O1 counts that element's sites, in the structure's order.", "The values with spin–orbit coupling rest on a further run, with no atom moved and the spins started along c. All the others leave it out."], "caution": "Some of these results are doubtful; see the notes after them.", "structure": {"cell": {"a": 5.346, "b": 5.482, "c": 9.442, "beta": 123.43}, "sites": [["Ag", "4e", 0.2323, 0.0673, 0.7198], ["Fe", "2a", 0, 0, 0], ["Sb", "2d", 0.5, 0, 0.5], ["O", "4e", 0.1399, 0.049, 0.2569], ["O", "4e", 0.269, 0.7124, 0.0606], ["O", "4e", 0.3593, 0.2175, 0.0669]], "relaxed_in": "r²SCAN+U (U = 2.5 eV on Fe)", "starting_structure": "a calculated one from the Open Quantum Materials Database"}, "values": {"magnetic_order": "antiferromagnetic", "kind_of_order_is_decided_in_this_method": true, "net_moment_μB_per_formula_unit": 0.0, "site_moments_μB": {"Ag": [0.4, -0.4, 0.37, -0.37], "Fe": [3.99, -3.99], "O1": [0.3, -0.3, 0.14, -0.14], "O3": [0.23, -0.23]}, "with_spin_orbit": {"sizes_of_spin_moments_μB": {"Ag": 0.38, "Fe": 3.98, "O": {"from": 0.01, "to": 0.3}}}, "without_it_on_the_same_k_points": {"sizes_of_spin_moments_μB": {"Ag": 0.39, "Fe": 3.99, "O": {"from": 0.01, "to": 0.3}}}, "list_of_orders": [{"order": "spins opposed in none of the Ag–Fe pairs at 2.96 Å, all at 3.46 Å, none at 3.49 Å, none at 3.56 Å, all of the Ag–Ag pairs at 4.42 Å and all at 5.21 Å", "energy_meV_per_magnetic_atom": -31}, {"order": "spins opposed in none of the Ag–Fe pairs at 2.96 Å, half at 3.46 Å, half at 3.49 Å, all at 3.56 Å, all of the Ag–Ag pairs at 4.42 Å and half at 5.21 Å", "energy_meV_per_magnetic_atom": -22}, {"order": "spins opposed in none of the Ag–Fe pairs at 2.96 Å, half at 3.46 Å, half at 3.49 Å, none at 3.56 Å, none of the Ag–Ag pairs at 4.42 Å and half at 5.21 Å", "energy_meV_per_magnetic_atom": -19.1}, {"order": "parallel spins", "energy_meV_per_magnetic_atom": 0}, {"order": "Ag opposed to Fe (spins opposed in all of the Ag–Fe pairs at 2.96 Å, all at 3.46 Å, all at 3.49 Å, all at 3.56 Å, none of the Ag–Ag pairs at 4.42 Å and none at 5.21 Å)", "energy_meV_per_magnetic_atom": 34}]}, "ground_state": {"method": "r²SCAN+U", "program": "dft", "energy_above_hull_meV_per_atom": 133}, "notes_on_the_results": {"notes": ["By their coarse meshes of k-points, the list's energies can be several meV off.", "Spins are parallel out to 5.35 Å, and opposed in half of the Fe–Fe pairs at 5.46 Å and in all at 5.48 Å. That leaves out the atoms with smaller moments. The spins form alternating (011) layers, 4.5 Å apart. The pairs that O bridges at over 140° are Ag–O–Ag at 5.20 Å (165°), half opposed.", "This is the lowest state found from 17 collinear starts and from another calculation's result. The list's distances and energies, per Fe, are from rougher runs with fewer k-points, on the structure relaxed from parallel spins. The order that ends lowest has none of Ag–Fe at 2.96 Å, half at 3.46 Å, half at 3.49 Å, all at 3.56 Å, none of Ag–Ag at 4.42 Å and half at 5.21 Å opposed. With the two compared states relaxed and with the full k-points, this state lies 53 meV per Fe below parallel spins. The order that is lowest in the list ends 21 meV per Fe above this one. The list leaves out further states.", "The electrons with a U may settle in several states, and this is the lowest that a search found in this cell.", "The crystal has moments on Ag, which has no U, and in our tests on such compounds the gap in r²SCAN+U was typically a third of HSE06's.", "The search for the ground state also went on from the structure and moments of another calculation of this crystal, which had ended lower than its usual starts, and whose times aren't counted here."]}}